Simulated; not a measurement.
{"formula": "Cu2MnAl", "space_group": "Fm-3m", "property": "dilute substitutional solute", "of": {"solute": "Y"}, "method": {"name": "r²SCAN supercell, relaxed in a fixed cell and corrected for its strain", "program": "dft", "known_error": "In pure non-magnetic metals, plain r²SCAN missed 22 measured heats of solution by 0.13 eV on average and up to 0.5, 32 changes of volume by 0.6 Å³ and up to 3.8, with transition metals' the worst, and 18 bindings with a vacancy by 0.07 eV and up to 0.2, and all three heats at saturation were 0.3 to 0.7 eV too high; no compound was checked; no magnet was checked in this functional."}, "notes": ["One atom of Y took the place of one of Mn or Al or Cu in a ferromagnetic supercell of 64 atoms that repeats every 10.2 Å, and the atoms were relaxed in the fixed cell. Each of three unlike sites was calculated.", "The remaining notes are on the crystal's structure and ground state.", "r²SCAN can give a metal moments that are too large, or that the real one lacks, and can choose the wrong order."], "values": {"replaces": "Mn", "heat_of_solution_from_its_element_eV": 0.53, "chemical_potential_of_the_replaced_atom_for_that_heat_from_its_element_eV": -0.19, "heat_of_solution_at_saturation_eV": 2.22, "change_of_volume_Å3_per_solute_atom": 16.0}, "structure": {"cell": {"a": 5.907}, "sites": [["Cu", "8c", 0.25, 0.25, 0.25], ["Mn", "4a", 0, 0, 0], ["Al", "4b", 0.5, 0.5, 0.5]], "relaxed_in": "r²SCAN", "starting_structure": "a measured one from the Crystallography Open Database"}, "ground_state": {"method": "r²SCAN", "program": "dft", "energy_above_hull_meV_per_atom": 0, "magnetic_order": "ferromagnetic"}, "notes_on_the_results": {"notes": ["Its heat of solution on Mn is 0.53 eV, counted from hcp Y (space group P6_3/mmc, ferromagnetic in r²SCAN, unlike the real metal; the moments lower that metal by about 40 meV per Y atom). That is for the growth of the host that favours the solute most, with a chemical potential, counted from the element at 0 K, of −0.19 eV for Mn, in equilibrium with solid Cu₉Al₄ from the Materials Project and solid MnAl from the Materials Project. The heat would be 1.56 eV on Al and 2.57 eV on Cu, in the growth that favours each. So those differences needn't be site preferences. The Y prefers the site of Mn to that of Al by 1.12 eV where the host is grown poorest in Mn or Cu, and the site of Mn to that of Al by 1.02 eV where it is poorest in Al. At saturation the heat on Mn is 2.22 eV, with chemical potentials, counted from the elements at 0 K, of −1.68 eV for Y and −0.18 eV for Mn, in equilibrium with solid Mn₂Cu₃Al from the Materials Project and solid YCu₆Al₅ (structure by analogy). That heat depends on how stable solid YCu₆Al₅ really is, for which only a predicted structure was used. The higher the heat at saturation, the less dissolves.", "With the Y on Mn, relaxing moves the nearest atoms: 8 Cu by 0.12 Å outwards; 6 Al by 0.08 Å outwards. The Y stays on the site, and as nearest neighbours has 8 Cu at 2.68 Å and 6 Al at 3.04 Å. By the cell's stress and the host's bulk modulus, each atom of Y would swell the crystal by 16.0 Å³, or 124% of a mean atom's volume. For the fixed cell's strain, 0.08 eV has been taken off its energy there. For a large misfit, larger cells changed the heats by up to 0.2 eV in our three tests, and may change them by more. The Y has next to no moment. It changes the crystal's net moment by −4.31 μB.", "On Al the Y would change the volume by +17.1 Å³, and has 8 Cu at 2.69 Å and 6 Mn at 3.00 Å. On Cu it would change the volume by +21.2 Å³, and has 4 Mn at 2.68 Å, 4 Al at 2.77 Å and 6 Cu at 2.94 Å.", "No site between the atoms was calculated. Each cell was relaxed again after the Y had been pushed 0.3 Å off its place, so that no symmetry could hold it. That gained no more than 0.02 eV. A lower form may still have been missed. Zero-point motion and the entropy of vibrations are left out."]}, "run_times": {"this_property": ["Choice of a supercell: 3 s on 16 vCPUs (AMD EPYC).", "r²SCAN single point, 3 runs (4 atoms, 3,456 k-points, spin-polarised): 12 to 14 s each on 4 vCPUs (AMD EPYC), summing to 38 s.", "r²SCAN single point, 3 runs (64 atoms, 6×6×6 k-mesh, spin-polarised): 92 s to 2.5 min each on 16 vCPUs (AMD EPYC), summing to 6.1 min.", "r²SCAN relaxation in a fixed cell, 9 runs (64 atoms, 3×3×3 k-mesh, spin-polarised): from 24 s (4 steps) to 4.3 min (5 steps) on 16 vCPUs (AMD EPYC), summing to 16 min.", "Together these used 5.8 vCPU-hours.", "Its runs, timed or not, include those on the perfect crystal, but not any shared ones behind its elements' energies and its competing phases."]}}